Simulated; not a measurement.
{"step": "Mo((CH3)3CN)2Cl2* → Mo((CH3)3CN)2Cl* + Cl*", "covered_by": "B*, 42 in the cell, or 24.0 a nm²", "face": "Mo(110)", "about": "Part of a network of reactions for the thermal atomic layer deposition of Mo on itself. The slab was cut from the crystal at rev-vdW-DF2's lattice (a = 3.149 Å), and is 6.7 Å thick, with its lowest 50% of atoms held. In rev-vdW-DF2's tests of this slab with Cl, CO and an adatom, a finer k-mesh than the energies' moved an energy of adsorption by up to 0.03 eV (1.5%), a wider cell (where the site was the same) by 0.02 eV (0.8%), and more held layers by 0.02 eV (0.9%), where the percentages are of those energies' mean size. ", "method": "Plane-wave PAW DFT in our DFT code. rev-vdW-DF2 made the structures and vibrations, from starts that learned potentials proposed, and r²SCAN+rVV10, optB88-vdW and RPBE are single points on those structures. optB88-vdW is close kin to rev-vdW-DF2, so their agreement shows little. RPBE has no dispersion, so it binds large fragments too weakly, to the slab and to each other. A star marks what is adsorbed. Energies are electronic, with no zero-point energy unless they say so. PET-MAD ran with D3 dispersion. The slab is Mo100, with its lowest 50 atoms held, in a cell of 1.75 nm² by 30 Å, with a dipole correction. Its k-mesh is 2×2 shifted for structures and 3×3 for energies, which are extrapolated from a Gaussian smearing of 0.2 eV. Each energy had a search for lower electronic states. rev-vdW-DF2's also tested for a magnet, and the other methods have spin only where it found one. In a bond or a structure the slab's atoms are marked (s) and the layer's (l), and z is from the slab's highest atom under the layer alone. Atoms count as bonded within 1.22 times the sum of their covalent radii plus 0.1 Å, and hollows of different stacking aren't told apart. Wavenumbers are with the slab held still, so by the reduced mass the stretch of a bond to one of its atoms is too low, by up to about half where that atom is much the lighter. The layer is held still too, so the stretch of a heavy atom's bond to one of its light atoms can be several times too low. The layer serves as the surface. Its atoms stay near their places in the lowest arrangement found in which all touch the slab, and none of the slab's moves by over about 1.8 Å. Each energy is taken against that layer alone. Whatever the equation names is added to the whole layer. Whether such a layer would form, or last at a process's temperature, isn't tested here. Each reactant and product is at its lowest found, in a cell of its own with the whole layer. But Mo((CH3)3CN)2Cl2* was sought by landing the free molecule, so a lower form may lie behind a barrier. A path may pass through such a form, and the values still count from the given one.", "the_layer_alone_in_rev-vdW-DF2": {"copies_by_their_bonds": {"B to 3 Mo": 34, "B to 4 Mo": 5, "B to 1 Mo": 3}, "contacts_of_bonding_length_between_copies": {"B–B": 69}}, "search": "The learned potential PET-MAD began 18 scans and 40 guesses with the bonds half made, and refined the lowest. Another search began from a low pose of Mo((CH3)3CN)2Cl2* that DFT had relaxed. DFT tried only the lowest few paths, and a lower one may exist. Moves between sites are taken to be faster than the step.", "known_errors": ["Against 15 barriers of small molecules on Ru, Rh, Ir and NiAl, derived from measurements (three are those of functionals that match molecular beams, one of them RPBE), the mean absolute error was 0.41 eV (46% of the mean size) in rev-vdW-DF2, 0.50 (55%) in r²SCAN+rVV10, 0.35 (39%) in optB88-vdW and 0.16 (18%) in RPBE. On average rev-vdW-DF2 put the 7 from the gas 0.56 eV (77%) too low, the 5 splittings on the surface 0.29 eV (31%) too low and the 3 recombinations 0.28 eV (22%) too high. In rev-vdW-DF2, 29 differences between them of over 0.2 eV (0.87 on average) were 58% off, and 86% had the right sign. So rev-vdW-DF2 missed our pass mark (0.2 eV and 25%, with differences under 50% off and 85% right in sign). RPBE met it. Trends between faces are barely tested. No measured case had a halogen, a precursor or a large ligand, or was on Mo or a silicide.", "In all 26 whole reactions that were checked against tabulated enthalpies (of metal halides, carbonyls and RuO₄), all four methods put the way from the gaseous precursor to the film too far uphill, by a mean 1.6 to 1.9 eV a molecule (47% to 57% of the mean size). Their spread doesn't show this error, and how it's shared among the steps is unknown.", "That check is of clean faces. Among spectators only two values were checked, water's binding among O on Ru and CO's barrier to burning among O on Rh (with 0.44 of a layer, against the measured 0.5), and the mean absolute error was 0.18 eV (20% of the mean size) in rev-vdW-DF2, 0.33 (37%) in r²SCAN+rVV10, 0.18 (21%) in optB88-vdW and 0.27 (30%) in RPBE. These are too few for a pass.", "A lower arrangement may exist. A fragment that is no step's reactant has seldom had such a start.", "Of 161 random states and tops on covered faces, a search twice as long from another seed found one lower by over 0.1 eV for 29 (18%), by 1.12 eV at most, and only a higher one for 25. It found one for 1 of the 2 that had none.", "In 14 random cases with no spin in the narrower cells, VASP's r²SCAN+rVV10 gave the saddles' heights over their two ends within 0.008 eV of this program's on average (1.0% of their mean size), and 0.04 eV at worst."], "outcome": "The top is a saddle that was converged on DFT's forces, with a negative curvature along its mode. DFT relaxations from its two sides gave the structures before and after it. Those could stop at 0.05 eV/Å, so either may be a shelf and no true minimum.", "top_above_the_reactants_eV": {"covered": {"rev-vdW-DF2": 0.42, "r²SCAN+rVV10": 0.49, "optB88-vdW": 0.44, "RPBE": 0.45, "range": "0.07 eV, 16% of their mean size (0.07 eV without RPBE)"}, "clean": {"rev-vdW-DF2": 0.11, "r²SCAN+rVV10": 0.06, "optB88-vdW": 0.23, "RPBE": 0.56}}, "top_above_the_free_molecule_eV": {"covered": {"rev-vdW-DF2": -3.11, "r²SCAN+rVV10": -3.12, "optB88-vdW": -2.96, "RPBE": 0.5, "range": "3.62 eV, 149% of their mean size (0.16 eV without RPBE)", "signs": "differ, but only by RPBE's"}, "clean": {"rev-vdW-DF2": -5.42, "r²SCAN+rVV10": -6.06, "optB88-vdW": -5.31, "RPBE": -1.76}}, "rise_of_the_top_from_the_clean_face_eV": {"rev-vdW-DF2": 2.31, "r²SCAN+rVV10": 2.95, "optB88-vdW": 2.35, "RPBE": 2.26, "range": "0.69 eV, 28% of their mean size (0.64 eV without RPBE)", "signs": "agree"}, "rates": {"about": "By transition-state theory, at kT/h over the highest in free energy of the top and the two sides, with no tunnelling, diffusion or count of equivalent paths. Where two fragments meet, a constant is per site, and is to be multiplied by both coverages. The adsorbate's atoms vibrate harmonically on a rigid slab, with imaginary modes and those under 50 cm⁻¹ raised to that, which understates the entropy of what is loosely bound. They leave out the layer's own vibrations and the entropy of its arrangements. The products apart have no energy here, so no rise to them is counted.", "°C": [200, 300, 400], "forward": {"rev-vdW-DF2_zero_point_change_to_the_top_eV": -0.02, "rev-vdW-DF2_prefactor_over_the_top_at_300_°C_per_s": "2.2e+12", "log10_rate_constant_per_s": {"rev-vdW-DF2": [8.0, 8.8, 9.3], "r²SCAN+rVV10": [7.3, 8.2, 8.8], "optB88-vdW": [7.8, 8.6, 9.2], "RPBE": [7.7, 8.6, 9.1], "range": [0.7, 0.6, 0.5], "range_without_RPBE": [0.7, 0.6, 0.5]}}, "from_the_gas": {"about": "Of an ideal gas that is trapped at every collision, and then either leaves or takes this step, on 15 sites a nm².", "collisions_per_site_and_s_at_10_Pa": [4600.0, 4200.0, 3900.0], "log10_chance_per_collision": {"rev-vdW-DF2": [0.0, 0.0, 0.0], "r²SCAN+rVV10": [0.0, 0.0, 0.0], "optB88-vdW": [0.0, 0.0, 0.0], "RPBE": [-16.9, -15.8, -15.0], "range": [16.9, 15.8, 15.0], "range_without_RPBE": [0.0, 0.0, 0.0]}}}, "in_rev-vdW-DF2": {"apart": {"Mo((CH3)3CN)2Cl2*": "Mo to 3 B and 4 Mo; N to 2 B (×2); Cl to 1 B (×2)"}, "along_the_path": {"before": {"eV_against_the_top_on_the_structures_mesh": -0.44, "parting_Mo1–Cl30_Å": 2.66, "bonded": "Mo to 3 B and 4 Mo; N to 2 B (×2); Cl to 1 B (×2)"}, "top": {"eV_against_the_top_on_the_structures_mesh": 0.0, "parting_Mo1–Cl30_Å": 3.57, "bonded": "Mo to 3 B and 4 Mo; N to 2 B (×2); Cl to 2 B; Cl to 1 B"}, "after": {"eV_against_the_top_on_the_structures_mesh": -0.23, "parting_Mo1–Cl30_Å": 4.21, "bonded": "Mo to 3 B and 4 Mo; N to 2 B (×2); Cl to 1 B (×2)"}}, "at_the_top": {"bonds_to_the_slab_Å": {"Mo1–B(l)": [2.31, 2.41, 2.55], "Mo1–Mo(s)": [2.54, 2.96, 2.98, 3.15], "N15–B(l)": [1.46, 1.58], "N29–B(l)": [1.46, 1.58], "Cl30–B(l)": [2.05, 2.1], "Cl31–B(l)": [1.92]}, "own_bonds_Å": {"C2–C6": 1.54, "C6–C7": 1.53, "C6–C11": 1.53, "Mo1–N15": 2.38, "C6–N15": 1.55, "C16–C20": 1.53, "C20–C21": 1.53, "C20–C25": 1.54, "Mo1–N29": 2.29, "C20–N29": 1.52, "Mo1–Cl31": 2.58}, "bader_charge_e": -2.85, "bader_charges_e": {"Mo1": 0.95, "C2": 0.01, "C6": 0.3, "C7": 0.02, "C11": 0.03, "N15": -1.73, "C16": 0.02, "C20": 0.31, "C21": 0.02, "C25": 0.01, "N29": -1.74, "Cl30": -0.5, "Cl31": -0.6}, "work_function_eV": {"the_layer_alone": 5.47, "with_it": 4.55}, "wavenumbers_cm-1": "59 76 84 101 107 124 136 153 156 167 185 185 190 219 223 236 238 246 253 282 288 293 294 301 329 345 368 395 399 427 438 508 513 558 566 658 665 791 798 898 902 907 908 913 929 944 958 1007 1009 1013 1016 1142 1147 1199 1202 1210 1215 1342 1344 1347 1350 1376 1379 1414 1418 1420 1428 1430 1438 1442 1443 1449 1454 1465 1476 2939 2941 2947 2950 2957 2971 3001 3006 3007 3012 3017 3029 3035 3046 3048 3062 3072 3097", "structure_Å": "Mo1 0.00 0.00 2.01; C2 -2.44 2.85 4.13; H3 -2.89 1.88 3.86; H4 -2.79 3.61 3.42; H5 -2.81 3.13 5.12; C6 -0.91 2.77 4.19; C7 -0.36 4.18 4.44; H8 -0.68 4.51 5.44; H9 -0.78 4.90 3.72; H10 0.73 4.23 4.40; C11 -0.57 1.92 5.42; H12 0.51 1.86 5.60; H13 -0.98 0.91 5.34; H14 -1.03 2.39 6.30; N15 -0.28 2.19 2.90; C16 3.94 -0.33 4.17; H17 4.80 0.22 3.79; H18 4.10 -0.51 5.25; H19 3.87 -1.31 3.68; C20 2.63 0.45 4.03; C21 2.86 1.86 4.59; H22 3.73 2.32 4.11; H23 3.05 1.80 5.67; H24 2.00 2.52 4.41; C25 1.58 -0.35 4.82; H26 1.76 -1.42 4.70; H27 0.55 -0.13 4.50; H28 1.64 -0.10 5.90; N29 2.13 0.59 2.60; Cl30 0.77 -3.22 3.34; Cl31 -2.11 -0.58 3.38; Mo(s) -1.38 -1.47 -0.18; Mo(s) -2.23 1.05 0.04; Mo(s) 1.39 -1.62 -0.05; Mo(s) 0.65 1.19 -0.14; B(l) 0.02 -2.37 1.57; B(l) 2.45 0.01 1.29; B(l) -0.97 2.07 1.63; B(l) 0.75 2.83 1.90; B(l) 2.15 1.91 1.72; B(l) 1.59 -3.54 1.48; B(l) -2.78 -0.59 1.59"}}, "notes": ["On the clean face, the Mo–Cl distance is already 3.14 Å in the minimum before the saddle, which is past what counts as a bond. "], "doubts": ["Some of these results are doubtful; see the notes after them."], "notes_on_the_results": {"doubts": ["In rev-vdW-DF2 1 of 6 starts of Mo((CH3)3CN)2Cl2* didn't stay as they were. The lowest of those became Mo((CH3)3CN)2Cl* + Cl*, 1.04 eV above the given state, which may be short-lived.", "In rev-vdW-DF2 1 of 5 starts of Mo((CH3)3CN)2Cl2* on the clean face didn't stay as they were. The lowest of those became Mo((CH3)3CN)2Cl* + Cl*, 0.01 eV below the given state, which may be short-lived.", "On PET-MAD 58 of 112 starts of Mo((CH3)3CN)2Cl2* on the clean face broke up, so it may split as it lands. Its state is only the lowest that stayed whole.", "On a rigid slab the saddle has no imaginary mode, so its lowest one is left out of the rates."]}, "run_times": ["a search for a fragment's layers with the learned potential PET-MAD (142 atoms): 2,885 s on 16 vCPUs (AMD EPYC).", "anneals by molecular dynamics, and relaxations with a learned potential, and not DFT (142 atoms): 61 s on one shared H100.", "relaxations with a learned potential, and not DFT (142 atoms): 2 s on one shared H100.", "rev-vdW-DF2 relaxation of a slab in our DFT code, 4 runs (142 atoms): 243 to 473 s each on 16 vCPUs (AMD EPYC).", "rev-vdW-DF2 single point on a slab in our DFT code, with a search for lower electronic states, 2 runs (142 atoms): 94 to 507 s each on 16 vCPUs (AMD EPYC).", "a search for a fragment's poses with the learned potential PET-MAD (173 atoms): 1,617 s on 16 vCPUs (Intel Xeon).", "a search for a step's saddles with the learned potential PET-MAD, 2 runs (173 atoms): 3,752 to 9,907 s each on 16 vCPUs (AMD EPYC, AMD EPYC 9755).", "rev-vdW-DF2 search for a saddle and its ends in our DFT code, with the learned potential PET-MAD choosing the steps, 2 runs (173 atoms): 3,448 to 9,180 s each on 16 vCPUs (AMD EPYC, AMD EPYC 9755).", "a run of our DFT code that needed more memory, 2 runs (142 to 173 atoms): 271 to 501 s each on 16 vCPUs (AMD EPYC, AMD EPYC 9755).", "rev-vdW-DF2 single point on a slab in our DFT code, with a search for lower electronic states, 2 runs (142 to 173 atoms): 409 to 854 s each on 32 vCPUs (AMD EPYC, AMD EPYC 9755).", "r²SCAN+rVV10 single point on a slab in our DFT code, with a search for lower electronic states, 2 runs (142 to 173 atoms): 440 to 709 s each on 16 vCPUs (AMD EPYC, Intel Xeon 6975P-C).", "optB88-vdW single point on a slab in our DFT code, with a search for lower electronic states, 2 runs (142 to 173 atoms): 183 to 504 s each on 16 vCPUs (AMD EPYC, AMD EPYC 9755).", "RPBE single point on a slab in our DFT code, with a search for lower electronic states, 2 runs (142 to 173 atoms): 192 to 331 s each on 16 vCPUs (AMD EPYC, AMD EPYC 9755).", "rev-vdW-DF2 force constants of an adsorbate by finite differences in our DFT code, 6 runs (173 atoms): 3,123 to 4,314 s each on 16 vCPUs (AMD EPYC 9755)."]}